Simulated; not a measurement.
{"formula": "Sr2ZrVO6", "space_group": "P-1", "property": "Bader charges", "method": {"name": "r²SCAN+U (U = 1 eV on V), with Bader's analysis of the density", "program": "our DFT code", "known_error": "In our tests on over 100 crystals, our DFT code's and VASP's mean charges of an element differed by 0.01 e in the median, and by about 0.3 e at most, in perchlorates, where our DFT code's match a calculation with all the electrons."}, "notes": ["Sites are numbered by element in the order of the structure's list, and are given only where an element's atoms differ by 0.05 e or more.", "A Bader charge is not an oxidation state: in a salt it's usually smaller, and in an alloy it also counts how the atoms share the space.", "Our own script averages the atoms' charges, and gives any maximum of the density on a bond between two like atoms of a non-metal or metalloid to those atoms.", "The remaining notes are on the crystal's structure and ground state.", "The crystal's structure is within 0.1 Å of space group C2/m.", "r²SCAN+U can choose the wrong magnetic order, or give one to a crystal that really has none.", "A U can give moments to a compound with one d electron that really has none, as it does the metal SrVO₃, and VO₂, whose ions really pair.", "With a U, an order of the d orbitals can distort a crystal far more than it really does."], "structure": {"cell": {"a": 5.59, "b": 5.599, "c": 5.637, "alpha": 119.17, "beta": 119.09, "gamma": 91.09}, "sites": [["Sr", "2i", 0.2512, 0.7506, 0.5016], ["Zr", "1a", 0, 0, 0], ["V", "1e", 0.5, 0.5, 0], ["O", "2i", 0.2234, 0.3024, 0.9963], ["O", "2i", 0.2581, 0.2577, 0.5115], ["O", "2i", 0.2957, 0.7832, 0.9998]], "relaxed_in": "r²SCAN+U (U = 1 eV on V)", "starting_structure": "a calculated one from the Materials Project"}, "values": {"mean_charges_e": {"Sr": 1.62, "Zr": 2.61, "V": 2.25, "O": -1.35}, "charges_of_unlike_sites_e": {"O1": -1.32, "O2": -1.37, "O3": -1.36}, "mean_basin_volumes_Å3": {"Sr": 15.9, "Zr": 9.7, "V": 6.7, "O": 13.1}}, "ground_state": {"method": "r²SCAN+U", "program": "our DFT code", "energy_above_hull_meV_per_atom": 21, "magnetic_order": "antiferromagnetic"}, "notes_on_the_results": {"notes": ["The remaining notes are on the crystal's structure and ground state.", "The crystal's relaxation began in space group Fm-3m with 10 atoms in the primitive cell, and didn't keep that symmetry."]}, "run_times": {"this_property": ["Our DFT code, r²SCAN+U single point with Bader charges (20 atoms, 192 k-points, spin-polarised): 96 s on 16 vCPUs (AMD EPYC)."]}}